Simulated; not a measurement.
{"formula": "NdAlGe", "space_group": "I4_1md", "property": "sound speeds, the Debye temperature, and rough estimates of the thermal conductivity", "method": {"name": "Christoffel's equation for sound, starting from the crystal as relaxed in revTPSS", "program": "VASP 6.6.1", "run_in": "revTPSS", "by_quantity": ["Debye temperature, longitudinal speed of sound, transverse speed of sound: revTPSS, from the elastic constants"], "in_general": "The elastic constants, from strained cells in the ground state's own method, give the speeds and the Debye temperature. Cahill's model gives the conductivity of a glass, and Slack's formula a rough one for the crystal, with no scattering calculated and the anharmonicity guessed from Poisson's ratio. In our test on 51 measured crystals, with r²SCAN's elastic constants, Slack's was typically off by a factor of 2.6, either way. The ground state's own program gives the stresses. Our own scripts fit the elastic constants to them, and apply the published formulas.", "caveats": ["Our PAW files hold the 4f electrons of Nd in the core, as those of a trivalent ion, so its 4f moments and levels are left out unless a method treats that shell by name."]}, "structure": {"cell": {"a": 4.216, "c": 14.67}, "sites": [["Nd", "4a", 0, 0, 0], ["Al", "4a", 0, 0, 0.4155], ["Ge", "4a", 0, 0, 0.5811]], "relaxed_in": "revTPSS", "starting_structure": "a calculated one from the Materials Project"}, "values": {"longitudinal_sound_speed_of_a_polycrystal_in_km/s": 5.18, "shear_sound_speed_of_a_polycrystal_in_km/s": 3.14, "Debye_mean_of_the_sound_speeds_in_km/s": 3.46, "highest_sound_speed_in_any_direction_in_km/s": 5.48, "lowest_sound_speed_in_any_direction_in_km/s": 2.63, "acoustic_impedance_of_a_polycrystal_in_MRayl": 32.2, "Debye_temperature_from_the_elastic_constants_in_K": 369, "least_lattice_thermal_conductivity_at_300_K_by_Cahill's_model_in_W/(m_K)": 0.75, "lattice_thermal_conductivity_at_300_K_by_Slack's_formula_in_W/(m_K)": null}, "notes_on_the_results": {"notes": ["Sound, from the elastic constants by VASP's revTPSS: in a polycrystal 5.18 km/s lengthwise and 3.14 in shear, from a bulk modulus of 84.8 GPa, a shear modulus of 61.3 GPa and a density of 6.21 g/cm³. Its acoustic impedance is 32.2 MRayl.", "The three waves' speeds in km/s are 4.69, 3.56 and 3.27 along a; 5.48, 3.27 and 3.27 along c. Over all directions they range from 2.63 to 5.48.", "Debye temperature: 369 K, from a mean speed of 3.46 km/s, which is over the single crystal's directions and weights the slowest waves most.", "Cahill's model gives 0.75 W/(m K) at 300 K for the conductivity that its lattice would have as a glass, which is roughly the least that it could have.", "In revTPSS it is a metal, whose electrons carry and scatter heat, so Slack's estimate is left out."]}, "run_times": {"this_calculation": ["The learned potential PET-OMat, finite-difference Hessian to precondition DFT's relaxation, 4 runs (6 atoms): 12 to 13 s each on 4 vCPUs (AMD EPYC), summing to 50 s.", "VASP, revTPSS relaxation in a fixed cell for the elastic constants, 4 runs (6 atoms, 16×16×16 k-mesh, 3 steps): 11 to 26 min each on 32 vCPUs, summing to 66 min.", "Together these used 35 vCPU-hours."]}}